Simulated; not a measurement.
{"formula": "La2PtAu3Sn4", "space_group": "P-4m2", "property": "Bader charges", "method": {"name": "r²SCAN, with Bader's analysis of the density", "program": "our DFT code", "known_error": "In our tests on over 100 crystals, our DFT code's and VASP's mean charges of an element differed by 0.01 e in the median, and by about 0.3 e at most, in perchlorates, where our DFT code's match a calculation with all the electrons."}, "notes": ["Sites are numbered by element in the order of the structure's list, and are given only where an element's atoms differ by 0.05 e or more.", "A Bader charge is not an oxidation state: in a salt it's usually smaller, and in an alloy it also counts how the atoms share the space.", "Our own script averages the atoms' charges, and gives any maximum of the density on a bond between two like atoms of a non-metal or metalloid to those atoms.", "Electrons between the atoms, as in an electride, count as an atom's unless the density has a maximum there.", "The values leave out spin–orbit coupling."], "structure": {"cell": {"a": 4.672, "c": 11.058}, "sites": [["La", "2g", 0, 0.5, 0.2306], ["Pt", "1a", 0, 0, 0], ["Au", "1b", 0.5, 0.5, 0], ["Au", "2g", 0, 0.5, 0.6374], ["Sn", "1c", 0.5, 0.5, 0.5], ["Sn", "1d", 0, 0, 0.5], ["Sn", "2g", 0, 0.5, 0.8766]], "relaxed_in": "r²SCAN", "starting_structure": "a calculated one from the Alexandria database"}, "values": {"mean_charges_e": {"La": 1.63, "Pt": -1.22, "Au": -1.12, "Sn": 0.33}, "charges_of_unlike_sites_e": {"Au1": -0.96, "Au2": -1.2, "Sn1": 0.29, "Sn2": 0.29, "Sn3": 0.38}, "mean_basin_volumes_Å3": {"La": 24.2, "Pt": 25.2, "Au": 26.4, "Sn": 22.1}}, "ground_state": {"method": "r²SCAN", "program": "our DFT code", "energy_above_hull_meV_per_atom": 49, "magnetic_order": "none"}, "run_times": {"this_property": ["Our DFT code, r²SCAN single point with Bader charges (10 atoms, 384 k-points): 50 s on 4 vCPUs (AMD EPYC)."]}}